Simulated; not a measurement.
{"formula": "AgIn3As2Te2", "space_group": "P-4m2", "property": "surface energy and work function", "of": {"face": "(1 0 0)", "terminations": ["AgInAsTe, with In2AsTe at 2.19 Å beneath it as cut", "In2AsTe, with AgInAsTe at 2.19 Å beneath it as cut"]}, "method": {"name": "r²SCAN+rVV10 on a slab", "program": "dft", "known_error": "In our r²SCAN tests, work functions were 0.2 eV too low on average and up to 0.7 (37 faces of 16 crystals), and five elements' mean surface energies within 21% of measurement; compounds' are untested."}, "notes": ["The surface stress is rough: in our test on one face of a metal, it went from 0.8 to 1.9 N/m with the mesh and the thickness.", "The cut breaks 3.6 In–As (2.65 Å), 1.8 Ag–Te (2.75 Å) and 1.8 In–Te (2.80 Å) bonds per nm², for the two new faces together.", "The slab's two sides differ, so its energy and stress are their means, and any pair of numbers is in the order of the terminations.", "The slab is bare and stoichiometric. A learned potential (PET-OMat) chose its cut and starting positions, from which r²SCAN+rVV10 relaxed it, with its middle held. A reconstruction may have been missed, and no other thickness was tried.", "The values leave out spin–orbit coupling.", "The remaining notes are on the crystal's structure and ground state.", "r²SCAN+rVV10 puts Cu's and Ag's filled d levels too high, so such a compound's gap is typically 0.6 to 1.1 eV too narrow, and can close."], "values": {"mean_surface_energy_J_per_m2": 0.58, "work_function_eV": [4.87, 3.97], "mean_tensile_surface_stress_averaged_over_directions_N_per_m": 0.5, "outer_atoms_move_out_from_slab_middle_A": [{"Ag": -0.6, "In": -0.55, "As": 0.18, "Te": 0.24}, {"In": {"least": -0.69, "greatest": -0.54}, "As": 0.18, "Te": 0.5}]}, "structure": {"cell": {"a": 4.389, "c": 12.742}, "sites": [["Ag", "1a", 0, 0, 0], ["In", "1d", 0, 0, 0.5], ["In", "2f", 0.5, 0.5, 0.2669], ["As", "2g", 0, 0.5, 0.3833], ["Te", "2g", 0, 0.5, 0.8693]], "relaxed_in": "r²SCAN+rVV10", "starting_structure": "a calculated one, made by putting other elements into a structure from the Materials Project or the Crystallography Open Database and relaxing it with the learned potential PET-OMat", "slab": {"atoms": 24, "thickness_A": 13.2, "surface_cell": {"a": 4.39, "b": 12.74, "gamma": 90.0}}}, "ground_state": {"method": "r²SCAN+rVV10", "program": "dft", "energy_above_hull_meV_per_atom": 10, "magnetic_order": "none"}, "run_times": {"this_property": ["The learned potential PET-OMat, first guess at the structure, which DFT may not use (8 atoms): 15 s on 4 vCPUs (Intel Xeon).", "The learned potential PET-OMat, screening and relaxations of candidate slabs, 3 runs (at most 112 atoms): from 34 s (1 face) to 5.0 min (14 faces) on 16 vCPUs (AMD EPYC), summing to 6.7 min.", "r²SCAN+rVV10 relaxation in a fixed cell, 3 runs (cell with vacuum): from 25 s (16 atoms, 36 k-points, 5 steps) to 82 s (24 atoms, 27 k-points, 6 steps) on 16 vCPUs, summing to 3.0 min.", "r²SCAN+rVV10 single point, 5 runs: from 62 s (16 atoms, 81 k-points, cell with vacuum) to 3.0 min (8 atoms, 1,040 k-points) on 4 vCPUs, summing to 10 min.", "r²SCAN+rVV10 single point (24 atoms, 65 k-points, cell with vacuum): 5 s on one H100 GPU.", "r²SCAN+rVV10 single point with band energies (16 atoms, 81 k-points, bands at 10 k-points, cell with vacuum): 38 s on 4 vCPUs (AMD EPYC).", "r²SCAN+rVV10 relaxation in a fixed cell (24 atoms, 27 k-points, cell with vacuum, 6 steps): 2.3 min on 16 vCPUs (Intel Xeon).", "r²SCAN+rVV10 single point (24 atoms, 65 k-points, cell with vacuum): 99 s on 16 vCPUs (Intel Xeon).", "Together these used 4.4 vCPU-hours and 5 s of an H100.", "These runs were for 4 cuts of its faces together."]}}